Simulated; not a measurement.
{"formula": "Co2HfSi", "space_group": "Cmcm", "property": "orbital make-up of the electronic states", "method": {"name": "r²SCAN, with Löwdin's projections of the states", "program": "our DFT code", "known_error": "In our tests on 61 crystals, our DFT code and VASP agreed within 0.05 eV on a centre and 1 point on a share nine times in ten, but another choice of orbitals often changes a share by 10 to 60% of itself, and typically moves a centre by 0.1 eV, or by 0.3 for an early metal's d and 0.7 for a metal's p."}, "notes": ["Our DFT code projects the states on free atoms' orbitals, made orthogonal by Löwdin's method, and our own script averages over energy, so counts and shares are approximate.", "A shell's centre is the mean energy of the middle 80% of its filled states, over all its element's atoms, and its marks are the means around their 10% and 90% points. Its count includes its share of the bonds, so a formally empty shell has one too.", "Energies are from the valence-band top, and states are counted down to −12 eV, or −17 for Hf 5d and Si 3p. A shell may have gaps between its marks, so its centre is a mean and needn't be a level. Weight in a distant band can pull a mark far out, and the centre too.", "The shares of the highest filled and the lowest empty state are means over any states that are degenerate with them. Those within 0.3 eV can differ, since a flatter band nearby can outweigh that state.", "The rest of the states lies in shells that aren't named, such as most elements' outer s, or in no orbital, as between the atoms. Most metals' empty p shells aren't projected on, so their neighbours' counts and shares take in part of that weight.", "These states are calculated without spin–orbit coupling, which would split Hf 5d.", "The remaining notes are on the crystal's structure and ground state.", "r²SCAN puts the magnetic metals Cr, Fe and Co too low in energy beside many of their compounds, so one that has been made can seem unstable, most of all where that element is among its competing phases.", "r²SCAN can choose the wrong magnetic order, or give one to a crystal that really has none."], "caution": "The crystal's structure or ground state is in some doubt; see the notes after the results.", "structure": {"cell": {"a": 3.189, "b": 9.952, "c": 6.793}, "sites": [["Co", "8f", 0, 0.1405, 0.0478], ["Hf", "4c", 0, 0.4632, 0.25], ["Si", "4c", 0, 0.7382, 0.25]], "relaxed_in": "r²SCAN", "starting_structure": "a calculated one from the Alexandria database"}, "values": {"filled_shells": {"Co 3d": {"electrons_per_atom": 7.8, "centre_eV": -2.45, "lower_mark_eV": -4.2, "upper_mark_eV": -1.0}, "Hf 5d": {"electrons_per_atom": 3.2, "centre_eV": -2.81, "lower_mark_eV": -6.2, "upper_mark_eV": -0.9}, "Si 3p": {"electrons_per_atom": 3.1, "centre_eV": -4.33, "lower_mark_eV": -6.7, "upper_mark_eV": -1.6}}, "shares_within_0.3_eV_of_the_valence_band_top_percent": {"Co 3d": 45, "Hf 5d": 26, "Si 3p": 10, "the rest": 20}, "shares_within_0.3_eV_of_the_conduction_band_bottom_percent": {"Co 3d": 70, "Hf 5d": 16, "Si 3p": 9, "the rest": 5}, "shares_of_the_highest_filled_state_percent": {"Co 3d": 36, "Hf 5d": 25, "Si 3p": 9, "the rest": 30}, "shares_of_the_lowest_empty_state_percent": {"Co 3d": 74, "Hf 5d": 16, "Si 3p": 6, "the rest": 4}}, "ground_state": {"method": "r²SCAN", "program": "our DFT code", "energy_above_hull_meV_per_atom": 50, "magnetic_order": "antiferromagnetic"}, "notes_on_the_results": {"notes": ["The remaining notes are on the crystal's structure and ground state.", "Calculated moments can open a gap as narrow as this crystal's in one that is really a metal, as r²SCAN's do in TaSe₂, though a real gap may also be wider."]}, "run_times": {"this_property": ["Our DFT code, r²SCAN single point with density of states (8 atoms, 500 k-points, 2,592-point k-mesh for the density of states, spin-polarised): 99 s on 16 vCPUs (AMD EPYC)."]}}